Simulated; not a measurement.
{"formula": "Na3Sc2IrO6", "space_group": "C2/m", "property": "band gap", "method": {"name": "HSE06, without phonons or spin–orbit coupling, but for the values that name the coupling", "program": "dft", "known_error": "We have no test on such crystals, and in our tests on nine compounds of Pd, Pt or Ir without moments, none an oxide, fluoride or chloride, HSE06 missed the measured gap by 0.3 eV on average, either way."}, "notes": ["If this gap lies between the filled and the empty d levels of Ir, excitations within that shell can absorb light far below it.", "HSE06's band edges were sought on its k-mesh, at points where the ground state's bands lie at or near their edges, and where its own levels pointed to a narrower gap. So a place that symmetry doesn't fix is usually taken from those bands, and is only rough.", "The change that spin–orbit coupling makes to the gap is from HSE06 made self-consistent with it.", "Coordinates of k are in the reciprocal axes of the conventional cell."], "structure": {"cell": {"a": 5.374, "b": 9.295, "c": 5.699, "beta": 108.21}, "sites": [["Na", "2a", 0, 0, 0], ["Na", "4g", 0, 0.3377, 0], ["Sc", "4h", 0, 0.167, 0.5], ["Ir", "2d", 0, 0.5, 0.5], ["O", "4i", 0.2353, 0, 0.7098], ["O", "8j", 0.2373, 0.3329, 0.7109]], "relaxed_in": "r²SCAN", "starting_structure": "a calculated one, made by putting other elements into a structure from the Materials Project or the Crystallography Open Database and relaxing it with the learned potential PET-OMat"}, "values": {"band_gap_eV": 4.16, "gap_type": "indirect", "valence_top_at": "zone-boundary point k = (0, 1, 0)", "conduction_bottom_at": "near k = (0.47, 0, −0.43)", "least_direct_gap_eV": 4.26, "least_direct_gap_at": "near k = (0.23, 0.67, 0.29)", "band_gap_with_spin_orbit_eV": 3.95, "least_direct_gap_with_spin_orbit_eV": 4.03}, "ground_state": {"method": "r²SCAN", "program": "dft", "energy_above_hull_meV_per_atom": 23, "band_gap_eV": 2.79, "band_gap_with_spin_orbit_eV": 2.58, "magnetic_order": "none"}, "run_times": {"this_property": ["HSE06 single point with band energies, 2 runs (12 atoms): 11 s (3×3×3 k-mesh, bands at 5 k-points) and 22 s (84 k-points, bands at 8 k-points) on 16 vCPUs (AMD EPYC).", "HSE06+SOC single point with band energies (12 atoms, 3×3×3 k-mesh, bands at 5 k-points): 75 s on 16 vCPUs (AMD EPYC).", "Together these used 29 vCPU-minutes."]}}